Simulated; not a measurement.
{"formula": "CdSn2Cl6", "space_group": "C2/m", "property": "effective masses", "method": {"name": "r²SCAN+rVV10 without spin–orbit coupling or phonons, as the bare bands' conductivity masses, averaged over each edge's carriers at 300 K", "program": "The DFT code and BoltzTraP2 26.3.1", "known_error": "In our tests against HSE06 with spin–orbit coupling, r²SCAN's mean masses were 8% off for the electrons of 12 semiconductors and 13% off for the holes of nine, which were mostly too light."}, "notes": ["A carrier's mass is the harmonic mean over directions.", "The distance to the next band is the least at one k-point, among the states within 0.1 eV of the edge.", "Spin–orbit coupling on its heavy atoms can change the masses markedly.", "Coordinates of k are in the reciprocal axes of the conventional cell.", "The remaining notes are on the crystal's structure and ground state.", "The gap of a halide in r²SCAN+rVV10 is typically 25 to 35% too narrow, by our tests."], "values": {"electron_mass_mₑ": 0.66, "electron_masses_by_direction_mₑ": {"along b": 0.49, "at 18° from c": 0.56, "at 18° from the normal to the bc plane": 1.4}, "electron_mass_within_layers_mₑ": 0.63, "electron_density_of_states_mass_mₑ": 0.7, "effective_density_of_conduction_states_at_300_K_per_cm3": 1.5e+19, "conduction_bottom_at": "zone-boundary point k = (1, 0, 0)", "distance_to_the_next_conduction_band_eV": 0.79, "hole_mass_mₑ": 2.5, "hole_masses_by_direction_mₑ": {"along b": 1.9, "at 18° from [10−1]": 2.0, "at 3° from [101]": 6.1}, "hole_mass_within_layers_mₑ": 2.7, "hole_density_of_states_mass_mₑ": 3.8, "effective_density_of_valence_states_at_300_K_per_cm3": 1.8e+20, "valence_top_at": "near k = (0, 0.16, 0)", "distance_to_the_next_valence_band_eV": 0.14}, "structure": {"cell": {"a": 12.15, "b": 4.009, "c": 9.294, "beta": 90.09}, "sites": [["Cd", "2a", 0, 0, 0], ["Sn", "4i", 0.2693, 0, 0.7058], ["Cl", "4i", 0.0705, 0, 0.2677], ["Cl", "4i", 0.3561, 0, 0.4442], ["Cl", "4i", 0.3641, 0, 0.0573]], "relaxed_in": "r²SCAN+rVV10", "starting_structure": "a calculated one from the Alexandria database"}, "ground_state": {"method": "r²SCAN+rVV10", "program": "dft", "energy_above_hull_meV_per_atom": 3, "magnetic_order": "none"}, "run_times": {"this_property": ["r²SCAN+rVV10 single point with band energies, 5 runs (9 atoms, 40 k-points): from 4 s (bands at 72 k-points) to 20 s (bands at 282 k-points) on 16 vCPUs, summing to 53 s.", "r²SCAN+rVV10 single point with band energies (9 atoms, 40 k-points, bands at 1 k-point): 7 s on 4 vCPUs (Intel Xeon).", "BoltzTraP2, band interpolation and Boltzmann transport (9 atoms, 3 bands, 571 irreducible k-points): 6 s on 4 vCPUs (AMD EPYC).", "Together these used 15 vCPU-minutes."]}}